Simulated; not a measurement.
{"formula": "Tl3La2ScS6", "space_group": "C2/m", "property": "effective masses", "method": {"name": "r²SCAN+rVV10 without spin–orbit coupling or phonons, as the bare bands' conductivity masses, averaged over each edge's carriers at 300 K", "program": "The DFT code and BoltzTraP2 26.3.1", "known_error": "In our tests against HSE06 with spin–orbit coupling, r²SCAN's mean masses were 8% off for the electrons of 12 semiconductors and 13% off for the holes of nine, which were mostly too light."}, "notes": ["A carrier's mass is the harmonic mean over directions.", "The distance to the next band is the least at one k-point, among the states within 0.1 eV of the edge.", "Spin–orbit coupling on its heavy atoms can change the masses markedly.", "Coordinates of k are in the reciprocal axes of the conventional cell.", "The remaining notes are on the crystal's structure and ground state.", "The gap in r²SCAN+rVV10 is typically 20 to 30% too narrow, by our tests."], "values": {"electron_mass_mₑ": 0.96, "electron_masses_by_direction_mₑ": {"at 5° from a": 0.68, "along b": 0.91, "at 5° from the normal to the ab plane": 1.8}, "electron_density_of_states_mass_mₑ": 1.5, "effective_density_of_conduction_states_at_300_K_per_cm3": 4.6e+19, "conduction_bottom_at": "near k = (0.64, 0, −0.49)", "distance_to_the_next_conduction_band_eV": 0.22, "hole_mass_mₑ": 0.41, "hole_masses_by_direction_mₑ": {"at 2° from the normal to the ab plane": 0.24, "at 2° from a": 0.61, "along b": 0.64}, "hole_density_of_states_mass_mₑ": 0.44, "effective_density_of_valence_states_at_300_K_per_cm3": 7.3e+18, "valence_top_at": "zone-boundary point k = (0, 0, 0.5)", "distance_to_the_next_valence_band_eV": 1.03}, "structure": {"cell": {"a": 7.111, "b": 12.267, "c": 7.735, "beta": 107.66}, "sites": [["Tl", "2a", 0, 0, 0], ["Tl", "4g", 0, 0.3309, 0], ["La", "4h", 0, 0.1665, 0.5], ["Sc", "2d", 0, 0.5, 0.5], ["S", "4i", 0.2613, 0, 0.7079], ["S", "8j", 0.22, 0.3468, 0.6991]], "relaxed_in": "r²SCAN+rVV10", "starting_structure": "a calculated one from the Alexandria database"}, "ground_state": {"method": "r²SCAN+rVV10", "program": "dft", "energy_above_hull_meV_per_atom": 32, "magnetic_order": "none"}, "run_times": {"this_property": ["r²SCAN+rVV10 single point with band energies, 6 runs (12 atoms, 30 k-points): from 9 s (bands at 55 k-points) to 49 s (bands at 263 k-points) on 16 vCPUs, summing to 2.7 min.", "r²SCAN+rVV10 single point with band energies (12 atoms, 30 k-points, bands at 1 k-point): 9 s on 4 vCPUs (Intel Xeon).", "BoltzTraP2, band interpolation and Boltzmann transport (12 atoms, 5 bands, 729 irreducible k-points): 29 s on 4 vCPUs (AMD EPYC).", "Together these used 46 vCPU-minutes."]}}